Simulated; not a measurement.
{"formula": "MgInCrO4", "space_group": "P4_122", "property": "magnetic ground state among collinear orders", "method": {"name": "r²SCAN+U (U = 1 eV on Cr)", "program": "dft", "known_error": "On oxides and halides with a U in our tests, it told rightly whether a magnet has a net moment or is an antiferromagnet in 158 of 184, missed measured ordered moments by 0.3 μB on average, and gave an order to 10 of 11 that really have none. Its competing phases and elements may have used one too. Put on one zero, their energies agreed within 0.13 meV per atom in nine of ten, but about one magnetic run in fifty ended in another state."}, "notes": ["The moments are spins alone, and a site's is that within a sphere whose radius is about 0.4 of its atom's shortest bond.", "In our tests on oxides, the gap in r²SCAN with a U missed measured ones by 0.5 eV on average, and was about as often too wide as too narrow."], "caution": "Some of these results are doubtful; see the notes after them.", "values": {"magnetic_order": "antiferromagnetic", "kind_of_order_is_decided_in_this_method": true, "net_moment_μB_per_formula_unit": 0.0, "site_moments_μB": {"Cr": [2.45, -2.45]}, "list_of_orders": [{"order": "the ground state's order (spins opposed in none of the Cr–Cr pairs at 3.04 Å, 3/4 at 5.26 Å and all at 6.08 Å)", "energy_meV_per_magnetic_atom": -1.6}, {"order": "parallel spins", "energy_meV_per_magnetic_atom": 0}, {"order": "spins opposed in half of the Cr–Cr pairs at 3.04 Å, half at 5.26 Å and all at 6.08 Å", "energy_meV_per_magnetic_atom": 0.7}, {"order": "spins opposed in half of the Cr–Cr pairs at 3.04 Å, half at 5.26 Å and none at 6.08 Å", "energy_meV_per_magnetic_atom": 1.8}, {"order": "spins opposed in all of the Cr–Cr pairs at 3.04 Å, 1/4 at 5.26 Å and all at 6.08 Å", "energy_meV_per_magnetic_atom": 2.6}]}, "structure": {"cell": {"a": 6.083, "c": 8.568}, "sites": [["Mg", "4a", 0, 0.2488, 0], ["In", "4c", 0.2505, 0.2505, 0.375], ["Cr", "4b", 0.5, 0.2495, 0], ["O", "8d", 0.0292, 0.259, 0.7579], ["O", "8d", 0.2583, 0.4753, 0.983]], "relaxed_in": "r²SCAN+U (U = 1 eV on Cr)", "starting_structure": "a calculated one from the Open Quantum Materials Database"}, "ground_state": {"method": "r²SCAN+U", "program": "dft", "energy_above_hull_meV_per_atom": 24}, "notes_on_the_results": {"notes": ["By their coarse meshes of k-points, the list's energies can be several meV off.", "Spins are parallel out to 3.04 Å, and opposed in 3/4 of the Cr–Cr pairs at 5.26 Å and in all at 6.08 Å. The spins form (110) layers 2.2 Å apart, two up and two down.", "This is the lowest state found from eight collinear starts. The list's distances and energies, per Cr, are from rougher runs with fewer k-points, on the structure relaxed from parallel spins. With the full k-points, and relaxed only where that promised a gain, this state lies 1.6 meV per Cr below parallel spins. Relaxing this order promised next to no gain, so its structure is the one to which the parallel start relaxed. The list leaves out further states, from +1.9 up."]}}